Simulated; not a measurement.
{"formula": "EuAu2Ge2", "space_group": "I4/mmm", "property": "altermagnetism and spin splitting", "method": {"name": "r²SCAN", "program": "dft", "known_error": "Its classing of a given order agreed with a second analysis for all 137 antiferromagnets in our tests, so it is as sure as the calculated order and structure."}, "notes": ["These values belong to the calculated collinear order, which may well not be the real one, and another order would have others.", "In the calculated order, spins are opposed in half of the Eu–Eu pairs at 4.48 Å and in half at 6.08 Å. The real crystal's pattern can be another.", "The values leave out spin–orbit coupling.", "The remaining notes are on the crystal's structure and ground state.", "r²SCAN puts Eu's filled 4f levels too high, which narrows the gap of a compound of divalent Eu or closes it, and its volume can be 5% too small.", "r²SCAN can choose the wrong magnetic order in a metal."], "values": {"is_altermagnet": false, "largest_spin_moment_within_a_sphere_μB": 6.83}, "structure": {"cell": {"a": 4.477, "c": 10.39}, "sites": [["Eu", "2a", 0, 0, 0], ["Au", "4d", 0, 0.5, 0.25], ["Ge", "4e", 0, 0, 0.3817]], "relaxed_in": "r²SCAN", "starting_structure": "a calculated one from the Materials Project"}, "ground_state": {"method": "r²SCAN", "program": "dft", "energy_above_hull_meV_per_atom": 0, "magnetic_order": "antiferromagnetic"}, "notes_on_the_results": {"notes": ["It isn't an altermagnet, since a translation takes one spin's atoms to the other's, which makes the two spins' bands the same at every k-point. None of the orders that were searched is one.", "The remaining notes are on the crystal's structure and ground state.", "Spin–orbit coupling takes the ground state's density of states at the Fermi level from 0.44 to 0.55 per eV per atom."]}}